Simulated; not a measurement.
{"formula": "Fe2ZrSi", "space_group": "Fm-3m", "property": "Mössbauer parameters", "of": {"nucleus": "57Fe"}, "method": {"name": "r²SCAN", "program": "dft", "known_error": "In our tests its isomer shifts missed 37 measured ones by 0.07 mm/s on average, and its splittings were typically a quarter off, but far more in FeSi, FeP and FeSe and where d orbitals are nearly degenerate."}, "notes": ["The parameters are for atoms at rest. Velocities are for the γ ray of 14.41 keV.", "The isomer shift is against α-iron, at room temperature, from the density at the nucleus by a straight line that is fitted to the measured shifts of 37 sites.", "The remaining notes are on the crystal's structure and ground state.", "r²SCAN puts the magnetic metals Cr, Fe and Co too low in energy beside many of their compounds, so one that has been made can seem unstable, most of all where that element is among its competing phases.", "In an intermetallic compound, boride, carbide or silicide of a transition metal, the gap in r²SCAN can be too wide as well as too narrow."], "structure": {"cell": {"a": 5.891}, "sites": [["Fe", "8c", 0.25, 0.25, 0.25], ["Zr", "4a", 0, 0, 0], ["Si", "4b", 0.5, 0.5, 0.5]], "relaxed_in": "r²SCAN", "starting_structure": "a calculated one from the Open Quantum Materials Database"}, "values": {"sites": {"Fe": {"isomer_shift_mm_per_s": 0.23, "quadrupole_splitting_mm_per_s": 0}}}, "ground_state": {"method": "r²SCAN", "program": "dft", "energy_above_hull_meV_per_atom": 257, "magnetic_order": "none"}, "notes_on_the_results": {"notes": ["By Löwdin's projections, Fe's d orbitals hold 7.08 electrons. These counts move charge from anions to cations, so they compare only between sites with like neighbours, and to about 0.03 electron."]}, "run_times": {"this_property": ["r²SCAN single point with electric field gradients (4 atoms, 9×9×9 k-mesh): 3 s on 4 vCPUs (AMD EPYC).", "r²SCAN single point (4 atoms, 9×9×9 k-mesh): 3 s on 4 vCPUs (AMD EPYC).", "Together these used 24 vCPU-seconds."]}}